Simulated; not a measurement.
{"formula": "YPtCu4", "space_group": "F-43m", "property": "relaxed structure and formation energy", "method": {"name": "r²SCAN", "program": "our DFT code", "known_error": "On alloys and other crystals with few anions or none in our tests, it missed measured formation enthalpies by 0.05 eV per atom and volumes by 1.5% on average. Its competing phases and elements may have used any of our builds. Put on one zero, their energies agreed within 0.13 meV per atom in nine of ten, but about one magnetic run in fifty ended in another state."}, "notes": ["A learned potential took the relaxation's first steps, and DFT finished it. No distortion of lower symmetry was looked for, except any that an order of spins or orbitals brings, so the crystal may be unstable against one.", "The values with spin–orbit coupling rest on a further run, with no atom moved. All the others leave it out. In our tests on six compounds, our DFT code and VASP differed by 0.01 eV per atom on average in the coupling's effect on the formation energy.", "The hull is built from a list of measured and predicted phases of these elements, in the same method. Most of those were relaxed by a learned potential and then loosely by DFT, which in a few left the potential's cell as it was.", "In our tests the cohesive energies of 22 transition metals missed by 0.4 eV per atom on average, and a compound carries its elements' errors in proportion.", "The states at the Fermi level are averaged over about 0.1 eV.", "The formation energy is relative to hcp Y (ferromagnetic in r²SCAN, unlike the real metal; the moments lower that metal by about 40 meV per Y atom), fcc Pt and fcc Cu.", "Our list of phases has no other structure of this formula, so none was compared."], "structure": {"cell": {"a": 7}, "sites": [["Y", "4a", 0, 0, 0], ["Pt", "4c", 0.25, 0.25, 0.25], ["Cu", "16e", 0.624, 0.624, 0.624]], "relaxed_in": "r²SCAN", "before_relaxation": {"source": "a calculated one from the Alexandria database", "space_group": "F-43m", "cell": {"a": 7.071}, "sites": [["Y", "4a", 0, 0, 0], ["Pt", "4c", 0.25, 0.25, 0.25], ["Cu", "16e", 0.6241, 0.6241, 0.6241]]}}, "values": {"formation_energy_eV_per_atom": -0.412, "energy_above_hull_meV_per_atom": 38, "cohesive_energy_eV_per_atom": 4.64, "band_gap_eV": 0.0, "states_at_fermi_level_per_eV_per_atom": 0.67, "unenhanced_sommerfeld_coefficient_mJ_per_K2_per_mol_of_atoms": 1.58, "density_g_per_cm3": 10.42, "volume_Å3_per_atom": 14.29, "magnetic_order": "none", "formation_energy_with_spin_orbit_eV_per_atom": -0.402, "band_gap_with_spin_orbit_eV": 0.0, "states_at_fermi_level_with_spin_orbit_per_eV_per_atom": 0.67, "dimensions_of_bonding": 3, "is_polar": false, "nearest_neighbours_Å": {"Cu–Cu": 2.46, "Pt–Cu": 2.9, "Y–Cu": 2.9}, "neighbours": {"Y": "12 Cu at 2.90 Å and 4 Pt at 3.03 Å", "Pt": "12 Cu at 2.90 Å and 4 Y at 3.03 Å", "Cu": "6 Cu (3 at 2.46 and 3 at 2.49 Å), 3 Pt at 2.90 Å and 3 Y at 2.90 Å [icosahedron]"}, "lowest_mixture_of_other_formulas": [{"formula": "Cu", "share_of_atoms": 0.667}, {"formula": "YPt", "space_group": "Pnma", "share_of_atoms": 0.333, "formation_energy_eV_per_atom": -1.351, "structure_is_from": "the Materials Project"}], "energy_above_that_mixture_meV_per_atom": 38}, "notes_on_the_results": {"notes": ["The relaxed crystal is itself among the listed phases, one from Alexandria.", "No lower state came from starting with parallel spins."]}, "run_times": {"relaxation_and_ground_state": ["The learned potential PET-MAD, first guess at the structure, which DFT may not use (6 atoms): 11 s on 4 vCPUs (AMD EPYC).", "Our DFT code, r²SCAN single point, 5 runs (6 atoms): from 6 s (7×7×7 k-mesh, light settings) to 11 s (7×7×7 k-mesh, spin-polarised, light settings) on 4 vCPUs (AMD EPYC), summing to 42 s.", "Our DFT code, r²SCAN relaxation (6 atoms, 432 k-points, 4 steps): 9 s on 4 vCPUs (AMD EPYC).", "Our DFT code, r²SCAN single point with band energies (6 atoms, 8×8×8 k-mesh, bands at 96 k-points): 13 s on 4 vCPUs (AMD EPYC).", "Our DFT code, r²SCAN single point with density of states (6 atoms, 6×6×6 k-mesh, 12×12×12 k-mesh for the density of states): 12 s on 4 vCPUs (AMD EPYC).", "Our DFT code, r²SCAN+SOC single point with density of states (6 atoms, 6×6×6 k-mesh, 12×12×12 k-mesh for the density of states): 11 s on 16 vCPUs (AMD EPYC).", "Together these used 8.7 vCPU-minutes."]}}